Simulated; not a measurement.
{"formula": "Ca2MgZn2", "space_group": "Immm", "property": "Bader charges", "method": {"name": "r²SCAN, with Bader's analysis of the density", "program": "our DFT code", "known_error": "In our tests on over 100 crystals, our DFT code's and VASP's mean charges of an element differed by 0.01 e in the median, and by about 0.3 e at most, in perchlorates, where our DFT code's match a calculation with all the electrons."}, "notes": ["A Bader charge is not an oxidation state: in a salt it's usually smaller, and in an alloy it also counts how the atoms share the space.", "Our own script averages the atoms' charges, and gives any maximum of the density on a bond between two like atoms of a non-metal or metalloid to those atoms.", "Electrons between the atoms, as in an electride, count as an atom's unless the density has a maximum there."], "structure": {"cell": {"a": 4.626, "b": 5.98, "c": 9.024}, "sites": [["Ca", "4i", 0, 0, 0.2946], ["Mg", "2b", 0, 0.5, 0.5], ["Zn", "4g", 0, 0.2883, 0]], "relaxed_in": "r²SCAN", "starting_structure": "a calculated one from the Alexandria database"}, "values": {"mean_charges_e": {"Ca": 1.3, "Mg": 0.83, "Zn": -1.72}, "mean_basin_volumes_Å3": {"Ca": 16.4, "Mg": 16.5, "Zn": 37.7}}, "ground_state": {"method": "r²SCAN", "program": "our DFT code", "energy_above_hull_meV_per_atom": 12, "magnetic_order": "none"}, "run_times": {"this_property": ["Our DFT code, r²SCAN single point with Bader charges (5 atoms, 756 k-points): 17 s on 4 vCPUs (AMD EPYC)."]}}